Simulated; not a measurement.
{"formula": "Na3Ga(SO4)3", "space_group": "R-3", "property": "electric field gradients and quadrupole couplings", "method": {"name": "r²SCAN", "program": "dft", "known_error": "In our tests on 74 crystals, 83 quadrupole couplings of various elements lay typically 10% from the measured ones, and within 25% four times in five, though small ones can be far off."}, "notes": ["The gradients are for atoms at rest. Vzz is the tensor's principal value of largest size. A coupling is the size of eQVzz/h, for the isotope's tabulated quadrupole moment Q (Stone, IAEA, INDC(NDS)-0833, 2021). A site's number counts its element's sites in the structure's order.", "The remaining notes are on the crystal's structure and ground state.", "The gap in r²SCAN is typically 20 to 30% too narrow, by our tests."], "caution": "Some of these results are doubtful; see the notes after them.", "values": {"sites": {"Na": {"Vzz_1e21_V_per_m2": 0.71, "asymmetry": 0.44, "isotope": "23Na", "quadrupole_coupling_size_MHz": 1.78, "highest_NQR_line_MHz": 0.919}, "Ga1": {"Vzz_1e21_V_per_m2": 0.016, "asymmetry": 0.0, "Vzz_axis": "along c", "isotope": "69Ga", "quadrupole_coupling_size_MHz": 0.068, "highest_NQR_line_MHz": 0.034}, "Ga2": {"Vzz_1e21_V_per_m2": -0.53, "asymmetry": 0.0, "Vzz_axis": "along c", "isotope": "69Ga", "quadrupole_coupling_size_MHz": 2.2, "highest_NQR_line_MHz": 1.1}, "S": {"Vzz_1e21_V_per_m2": -3.19, "asymmetry": 0.96, "isotope": "33S", "quadrupole_coupling_size_MHz": 5.35, "highest_NQR_line_MHz": 3.05}, "O1": {"Vzz_1e21_V_per_m2": 15.1, "asymmetry": 0.22, "isotope": "17O", "quadrupole_coupling_size_MHz": 9.35, "highest_NQR_line_MHz": 2.78}, "O2": {"Vzz_1e21_V_per_m2": 13.3, "asymmetry": 0.05, "isotope": "17O", "quadrupole_coupling_size_MHz": 8.26, "highest_NQR_line_MHz": 2.48}, "O3": {"Vzz_1e21_V_per_m2": 14.5, "asymmetry": 0.27, "isotope": "17O", "quadrupole_coupling_size_MHz": 8.98, "highest_NQR_line_MHz": 2.65}, "O4": {"Vzz_1e21_V_per_m2": 13.1, "asymmetry": 0.16, "isotope": "17O", "quadrupole_coupling_size_MHz": 8.11, "highest_NQR_line_MHz": 2.42}}}, "structure": {"cell": {"a": 13.329, "c": 9.012}, "sites": [["Na", "18f", 0.0262, 0.4414, 0.3235], ["Ga", "3a", 0, 0, 0], ["Ga", "3b", 0, 0, 0.5], ["S", "18f", 0.0216, 0.1839, 0.2416], ["O", "18f", 0.019, 0.8856, 0.6166], ["O", "18f", 0.0301, 0.7416, 0.7584], ["O", "18f", 0.0359, 0.8986, 0.8846], ["O", "18f", 0.0889, 0.5688, 0.8944]], "relaxed_in": "r²SCAN", "starting_structure": "a guess, made by putting other elements into another crystal's structure, and relaxing or resizing it with learned potentials"}, "ground_state": {"method": "r²SCAN", "program": "dft", "energy_above_hull_meV_per_atom": 0, "magnetic_order": "none"}, "notes_on_the_results": {"notes": ["By Löwdin's projections, Ga1's p orbital along the axis of Vzz holds 0.42 electrons, and the two across it 0.42 each on average; Ga2's p orbital along the axis of Vzz holds 0.42 electrons, and the two across it 0.42 each on average. These counts move charge from anions to cations, so they compare only between sites with like neighbours, and to about 0.03 electron. In our tests an imbalance of under 0.2 electron followed the gradient poorly.", "Where the asymmetry is near 1, Vzz's sign and axis say little."]}, "run_times": {"this_property": ["r²SCAN single point with electric field gradients (38 atoms, 100 k-points): 17 s on 16 vCPUs (Intel Xeon).", "r²SCAN single point (38 atoms, 100 k-points): 28 s on 16 vCPUs (Intel Xeon).", "Together these used 12 vCPU-minutes."]}}